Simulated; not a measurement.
{"formula": "BaCu5AgP2", "space_group": "P4/mmm", "property": "optical response and colour of a metal", "method": {"name": "r²SCAN", "program": "dft", "known_error": "In our tests on 21 metals, its reflectance near 633 nm missed the measured one by 4 percentage points in the median, but by 19 to 28 in copper, TiN and AuAl₂, and in an earlier test by 38 in VN."}, "notes": ["The spectrum is that of independent particles, without local fields or spin–orbit coupling. The free electrons' damping isn't calculated, but taken as 0.1 eV. The transitions between bands are smeared by 0.1 eV, and their lifetimes, which would smooth peaks and dips, are left out.", "A reflectance is a flat surface's at normal incidence, and the colour is that of its mirror reflection in daylight. They and ε are means over polarisations. The film is free-standing and has that mean ε, and the sunlight is AM1.5G. The sphere is far smaller than the wavelength, and a value for a range is a mean over photon energy. The dip is the lowest clear local minimum from 390 to 750 nm, and its place is only rough.", "r²SCAN puts the filled d bands of Cu too high, so any transitions from them begin too low, in a true metal by some tenths of an eV.", "The lowest plasmon is taken as the first energy at which ε₁ rises through zero with an ε₂ under 2, or under 5 if that zero is sharp. The strongest peak of energy loss can lie far higher. Over 8 eV ε₁ often grazes zero, so the plasmon can be many eV wide, and another zero could have counted. Its energy hasn't been tested against measurement."], "structure": {"cell": {"a": 4.126, "c": 8.867}, "sites": [["Ba", "1a", 0, 0, 0], ["Cu", "1d", 0.5, 0.5, 0.5], ["Cu", "4i", 0, 0.5, 0.3185], ["Ag", "1b", 0, 0, 0.5], ["P", "2h", 0.5, 0.5, 0.2098]], "relaxed_in": "r²SCAN", "starting_structure": "a calculated one from the Materials Project"}, "values": {"unscreened_plasma_energy_of_free_electrons_eV": 4.29, "least_unscreened_plasma_energy_over_polarisations_eV": 3.71, "polarisation_of_plasmon_and_onset": "across c", "lowest_plasmon_eV": 12.25, "interband_onset_eV": null, "reflectance_percent": {"450 nm": 36, "550 nm": 46, "633 nm": 45, "650 nm": 43}, "permittivity_at_633_nm": {"ε1": 3.2, "ε2": 15}, "dip_in_reflectance": {"wavelength_nm": 440, "reflectance_percent": 35}, "interband_ε2": {"0.5 eV": 6.8, "0.75 eV": 11, "1 eV": 16, "1.25 eV": 16, "1.5 eV": 11, "2 eV": 15, "3 eV": 9.7, "5 eV": 6.2}, "colour_CIELAB": {"L*": 73, "a*": -3, "b*": 9, "C*": 10}, "sunlight_absorbed_by_an_opaque_piece_percent": 52, "daylight_through_a_10_nm_film_percent": 35, "width_of_hyperbolic_range_eV": 0.0, "absorption_of_a_small_sphere_in_water_um2_per_um3": {"400 to 700 nm": 19, "700 to 1350 nm": 9.5}, "mean_interband_ε2_from_800_to_2500_nm": 13}, "ground_state": {"method": "r²SCAN", "program": "dft", "energy_above_hull_meV_per_atom": 17, "magnetic_order": "none"}, "notes_on_the_results": {"notes": ["The free electrons' plasma energy is 4.29 eV (4.6 across c and 3.7 along c). The plasmon is given for light polarised across c, where the crystal conducts best. That polarisation's ε₁ first rises through zero at 1.56 eV, but with an ε₂ of 7.4 that is too damped to count as a plasmon. The lowest zero that is sharp, or has little loss, is the plasmon at 12.25 eV.", "Up to 8 eV, the mean ε₂ of the transitions between bands has local peaks of 19 at 1.1 eV and 15 at 2.0 eV. For light polarised across c, the ε₂ of the transitions between bands is already over 1 at 0.3 eV, the lowest energy that is looked at, so no onset is given. A clear window, in which it stays under 1 just above the plasmon, is looked for only where the plasmon lies under 5 eV.", "At 633 nm, by axis, ε is 7.3 + 11i across c and −5.0 + 25i along c. Depending on the polarisation, it reflects 37% across c and 61% along c, a contrast of 24 points.", "Between 0.5 and 5 eV, a small sphere of it in water absorbs with its most prominent peak at 1.49 eV, where its cross-section for each volume is 15 μm² per μm³ and ε is −1.5 + 7.8i for the polarisation that absorbs most. By 5 eV that cross-section has risen further, to 61. The sphere's plasmon needs ε₁ near −3.5 and a small ε₂.", "From 3.66 eV to 4.91 eV, ε₁ is negative for one polarisation and positive for another, and that is the widest of several such stretches. But to count as hyperbolic it has to be larger in size than ε₂ in both, and no such range is 0.05 eV wide. Within that stretch it comes nearest at 3.94 eV, where ε is −1.4 + 8.6i across c and 1.3 + 7.8i along c."]}, "run_times": {"this_property": ["r²SCAN single point with independent-particle optics (9 atoms, 384 k-points, 192-point k-mesh for the optics, 121 bands, k·p interpolation between the k-points): 1.7 min on 4 vCPUs (AMD EPYC)."]}}